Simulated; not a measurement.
{"formula": "Sc3Zr3MnAs2", "space_group": "P-62m", "property": "orbital make-up of the electronic states", "method": {"name": "r²SCAN, with Löwdin's projections of the states", "program": "our DFT code", "known_error": "In our tests on 61 crystals, our DFT code and VASP agreed within 0.05 eV on a centre and 1 point on a share nine times in ten, but another choice of orbitals often changes a share by 10 to 60% of itself, and typically moves a centre by 0.1 eV, or by 0.3 for an early metal's d and 0.7 for a metal's p."}, "notes": ["Our DFT code projects the states on free atoms' orbitals, made orthogonal by Löwdin's method, and our own script averages over energy, so counts and shares are approximate.", "A shell's centre is the mean energy of the middle 80% of its filled states, over all its element's atoms, and its marks are the means around their 10% and 90% points. Its count includes its share of the bonds, so a formally empty shell has one too.", "Energies are from the Fermi level, and states are counted down to −12 eV, or −17 for Sc 3d, Zr 4d, As 4s and As 4p. A shell may have gaps between its marks, so its centre is a mean and needn't be a level. Weight in a distant band can pull a mark far out, and the centre too.", "Densities of states are of both spins, and are converged to about 5%, except beside narrow peaks and in dips. Those at the Fermi level are averaged over about 0.1 eV, so beside a steep edge they take in its tail.", "The rest of the states lies in shells that aren't named, such as most elements' outer s, or in no orbital, as between the atoms. Most metals' empty p shells aren't projected on, so their neighbours' counts and shares take in part of that weight.", "The d shell of Sc is wide enough to take in part of the neighbours' states, so its weight in the filled states and at the Fermi level can be too high.", "The remaining notes are on the crystal's structure and ground state.", "r²SCAN can give a metal moments that are too large, or that the real one lacks, and can choose the wrong order."], "caution": "The crystal's structure or ground state is in some doubt; see the notes after the results.", "structure": {"cell": {"a": 7.382, "c": 3.889}, "sites": [["Sc", "3f", 0.4102, 0, 0], ["Zr", "3g", 0.7561, 0, 0.5], ["Mn", "1a", 0, 0, 0], ["As", "2d", "1/3", "2/3", 0.5]], "relaxed_in": "r²SCAN", "starting_structure": "a calculated one from the Open Quantum Materials Database"}, "values": {"filled_shells": {"Sc 3d": {"electrons_per_atom": 1.8, "centre_eV": -1.58, "lower_mark_eV": -4.8, "upper_mark_eV": -0.2}, "Zr 4d": {"electrons_per_atom": 3.2, "centre_eV": -1.71, "lower_mark_eV": -3.9, "upper_mark_eV": -0.3}, "Mn 3d": {"electrons_per_atom": 5.7, "centre_eV": -2.47, "lower_mark_eV": -3.2, "upper_mark_eV": -1.0}, "As 4s": {"electrons_per_atom": 1.6, "centre_eV": -11.44, "lower_mark_eV": -11.8, "upper_mark_eV": -9.8}, "As 4p": {"electrons_per_atom": 4.0, "centre_eV": -3.54, "lower_mark_eV": -4.8, "upper_mark_eV": -1.7}}, "states_at_the_fermi_level_per_eV_per_atom": 0.87, "mean_states_per_eV_per_atom_in_ranges_from_the_fermi_level": {"−1.5 to 0 eV": 0.86, "−0.3 to 0 eV": 1.0, "0 to 0.3 eV": 0.83, "0 to 1.5 eV": 0.87}, "shares_at_the_fermi_level_percent": {"Sc 3d": 40, "Zr 4d": 40, "Mn 3d": 6, "As 4p": 4, "the rest": 10}, "states_at_the_fermi_level_per_eV_per_atom_of_its_element": {"Sc 3d": 1.05, "Zr 4d": 1.03, "Mn 3d": 0.5, "As 4s": 0.008, "As 4p": 0.14}}, "ground_state": {"method": "r²SCAN", "program": "our DFT code", "energy_above_hull_meV_per_atom": 76, "magnetic_order": "antiferromagnetic"}, "notes_on_the_results": {"notes": ["Within 1.5 eV of the Fermi level the density of states, per eV and atom and averaged over about 0.1 eV, is highest (1.16) at −0.95 eV. Within 1.5 eV of the Fermi level it is lowest (0.65) at −0.65 eV.", "The remaining notes are on the crystal's structure and ground state.", "In its magnetic order, a distortion shifts atoms by up to 0.01 Å, which is averaged out in the structure that is given."]}, "run_times": {"this_property": ["Our DFT code, r²SCAN single point with density of states (18 atoms, 135 k-points, 918-point k-mesh for the density of states, spin-polarised): 3.5 min on 16 vCPUs (AMD EPYC)."]}}